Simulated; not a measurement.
{"material": "Ti₃SiC₂ on O-terminated diamond(110)", "family": "contacts to diamond", "design": {"semiconductor": "diamond", "face": "(110)", "contact": "Ti3SiC2", "termination": "O"}, "name": "Ti₃SiC₂ on O-terminated diamond(110)", "semiconductor": "diamond", "semiconductor_face": "(110)", "contact": "Ti3SiC2", "contact_structure": "MAX phase", "contact_space_group": "P6_3/mmc", "spin": "none, so any magnetic order is left out", "terminating_element": "O", "segregated_element": null, "method": "Periodic cells of alternating semiconductor and contact, each with two interfaces and its own orientation of the contact, which takes the strain. The learned potential PET-MAD chose each cell's endings and arrangement. Our DFT code then relaxed all but the semiconductor's middle in r²SCAN (PAW, 480 eV). A barrier joins r²SCAN's Fermi level to the bulk's HSE06 band edges through the electrostatic potential in that middle, with spin–orbit coupling in the valence edge. It and the interface energy are means of the cell's two interfaces. The interface energy is against the bulk semiconductor and the strained contact, whose strain energy is the learned potential's, at the chemical potentials given, which are in the middle of any range that is left free, and against the pure element for any added atoms. That with no reservoir has each cell at the potentials that favour it least, of those that the two crystals allow. A relaxation has settled once its forces are under 0.12 eV/Å and the next step promises under 0.03 eV, or once they are under 0.35 eV/Å and two steps have gained under 0.03 eV.", "check_against_measurements": {"summary": "This method failed its comparison with measurements on such contacts. Against published hole barriers of 38 contacts on bare or terminated diamond, it was 0.62 eV off (root mean square), and 0.31 eV too high on average. The difference between two contacts or terminations was 0.66 eV off, which ties with the 0.67 eV of predicting none. Compounds and interface energies are unchecked. That comparison came before terminated faces were made to keep their order, and a rerun of most of those cases was no better. The calculated gap is 5.30 eV, against a measured 5.47 (as quoted by Baumann and Nemanich, Journal of Applied Physics 83, 2072, 1998). So these values are this method's, and aren't known to be a real contact's.", "properties": {}}, "notes": ["with one cell, the barrier is that of the arrangement found, and another search could give a different one", "the interface energy includes the added atoms' binding, against their own gas or crystal, so it can be negative", "every interface is clean and at 0 K; the search lets the outer 3 to 4 Å of each crystal mix, which for a reactive metal can take up most or all of the contact, as that may be only 11 Å thick", "the search is short and can miss the lowest arrangement, and the barriers have no image lowering or band bending", "the k-mesh is shifted to leave out the zone's centre, so states at a band's very edge aren't sampled; a negative barrier means that the Fermi level lies in the band, and its size is rough", "VASP supplied the band edges' small steps from the k-mesh to the true extrema, and the spin–orbit shift", "each face has one terminating atom for each of its outer atoms, and the search favoured arrangements that keep that layer on it under the contact"], "electron_barrier_eV": 4.01, "hole_barrier_eV": 1.29, "hse06_band_gap_eV": 5.3, "interface_energy_J_per_m2": -6.1, "interface_energy_with_no_reservoir_J_per_m2": -3.06, "values_are": "means over the cells", "cells_without_a_result": 0, "barrier_standard_error_eV": 0.52, "barrier_standard_error_is": "from the 0.52 eV by which such a contact's cells usually scatter", "chemical_potentials_against_the_elements_eV": {"C": 0.0, "Ti": -0.97, "Si": -2.92}, "cells": [{"contact_face": "(0001)", "contact_strains_percent": [-0.5, -5.2], "area_angstrom2": 53.8, "formula": "C222O24Si14Ti63", "electron_barrier_eV": 4.01, "hole_barrier_eV": 1.29, "interface_energy_J_per_m2": -6.1, "k_mesh": [6, 4, 1], "largest_force_eV_per_angstrom": 0.197, "relaxation_settled": true, "thickest_mixed_layer_angstrom": 0.0, "contact_atoms": 119, "contact_atoms_over_3.6_angstrom_from_the_semiconductors": 105, "structure_from_the_learned_potential": {"lattice_angstrom": [[-5.035, 0.0, 0.0], [-2.518, -10.682, 0.0], [-2.0, -2.224, 46.014]], "species": ["Ti", "Ti", "Ti", "Ti", "Ti", "Ti", "Ti", "C", "C", "C", "C", "C", "C", "C", "Ti", "Ti", "Ti", "Ti", "Ti", "Ti", "Ti", "O", "O", "O", "O", "O", "O", "O", "O", "O", "O", "O", "O", "C", "C", "C", "C", "C", "C", "C", "C", "C", "C", "C", "C", "C", "C", "C", "C", "C", "C", "C", "C", "C", "C", "C", "C", "C", "C", "C", "C", "C", "C", "C", "C", "C", "C", "C", "C", "C", "C", "C", "C", "C", "C", "C", "C", "C", "C", "C", "C", "C", "C", "C", "C", "C", "C", "C", "C", "C", "C", "C", "C", "C", "C", "C", "C", "C", "C", "C", "C", "C", "C", "C", "C", "C", "C", "C", "C", "C", "C", "C", "C", "C", "C", "C", "C", "C", "C", "C", "C", "C", "C", "C", "C", "C", "C", "C", "C", "C", "C", "C", "C", "C", "C", "C", "C", "C", "C", "C", "C", "C", "C", "C", "C", "C", "C", "C", "C", "C", "C", "C", "C", "C", "C", "C", "C", "C", "C", "C", "C", "C", "C", "C", "C", "C", "C", "C", "C", "C", "C", "C", "C", "C", "C", "C", "C", "C", "C", "C", "C", "C", "C", "C", "C", "C", "C", "C", "C", "C", "C", "C", "C", "C", "C", "C", "C", "C", "C", "C", "C", "C", "C", "C", "C", "C", "C", "C", "C", "C", "C", "C", "C", "O", "O", "O", "O", "O", "O", "O", "O", "O", "O", "O", "O", "Ti", "Ti", "Ti", "Ti", "Ti", "Ti", "Ti", "C", "C", "C", "C", "C", "C", "C", "Ti", "Ti", "Ti", "Ti", "Ti", "Ti", "Ti", "C", "C", "C", "C", "C", "C", "C", "Ti", "Ti", "Ti", "Ti", "Ti", "Ti", "Ti", "Si", "Si", "Si", "Si", "Si", "Si", "Si", "Ti", "Ti", "Ti", "Ti", "Ti", "Ti", "Ti", "C", "C", "C", "C", "C", "C", "C", "Ti", "Ti", "Ti", "Ti", "Ti", "Ti", "Ti", "C", "C", "C", "C", "C", "C", "C", "Ti", "Ti", "Ti", "Ti", "Ti", "Ti", "Ti", "Si", "Si", "Si", "Si", "Si", "Si", "Si", "Ti", "Ti", "Ti", "Ti", "Ti", "Ti", "Ti", "C", "C", "C", "C", "C", "C", "C"], "cartesian_positions_angstrom": [[-4.672, -7.852, -14.687], [-7.191, -9.383, -14.653], [-2.153, -6.331, -14.636], [-2.15, -0.221, -14.613], [-4.672, -4.801, -14.595], [-4.67, -1.75, -14.564], [-2.152, -3.275, -14.559], [-2.981, -7.852, -13.445], [-5.474, -9.373, -13.374], [-2.993, -4.857, -13.342], [-0.469, -0.158, -13.34], [-5.482, -6.361, -13.334], [-2.992, -1.75, -13.287], [-5.512, -3.265, -13.266], [-6.297, -7.928, -12.196], [-3.791, -6.437, -12.13], [-3.785, -9.226, -12.125], [-3.799, -0.166, -12.112], [-1.282, -4.887, -12.086], [-1.276, -1.632, -12.048], [-3.793, -3.359, -12.037], [-4.906, -7.8, -10.94], [-2.655, -7.797, -10.927], [-5.027, -4.251, -10.828], [-2.497, -0.699, -10.821], [-2.536, -4.237, -10.812], [-5.072, -0.688, -10.801], [-6.303, -9.496, -10.706], [-6.295, -6.086, -10.526], [-3.78, -2.487, -10.454], [-1.242, -2.556, -10.43], [-3.78, -9.722, -10.361], [-3.776, -6.091, -10.348], [-5.017, -8.06, -9.488], [-2.54, -8.055, -9.488], [-6.3, -8.9, -9.482], [-5.038, -4.51, -9.43], [-2.5, -0.958, -9.433], [-2.51, -4.502, -9.424], [-5.042, -0.959, -9.42], [-6.295, -5.374, -9.379], [-3.771, -1.798, -9.338], [-1.255, -1.815, -9.329], [-3.777, -8.907, -9.33], [-3.775, -5.327, -9.304], [-2.521, -7.105, -8.22], [-5.04, -7.106, -8.218], [-5.033, -10.665, -8.222], [-2.517, -10.663, -8.209], [-6.294, -9.793, -8.215], [-5.043, -3.548, -8.189], [-2.508, -3.55, -8.185], [-6.297, -6.241, -8.161], [-3.775, -2.691, -8.132], [-1.258, -2.678, -8.12], [-3.777, -9.79, -8.124], [-3.78, -6.234, -8.121], [-2.524, -8.012, -6.942], [-6.3, -8.896, -6.943], [-5.038, -8.018, -6.942], [-2.522, -0.886, -6.931], [-5.029, -0.893, -6.93], [-5.034, -4.458, -6.918], [-2.52, -4.464, -6.918], [-6.294, -5.344, -6.908], [-3.775, -1.782, -6.904], [-3.78, -8.905, -6.899], [-1.259, -1.776, -6.897], [-3.779, -5.354, -6.889], [-6.299, -9.79, -5.676], [-5.044, -10.678, -5.667], [-2.512, -7.12, -5.666], [-5.044, -7.121, -5.673], [-5.042, -3.554, -5.656], [-7.554, -10.679, -5.674], [-2.519, -3.557, -5.664], [-6.293, -6.227, -5.656], [-3.777, -2.671, -5.656], [-3.781, -6.237, -5.646], [-3.78, -9.793, -5.651], [-1.266, -2.663, -5.646], [-5.034, -8.012, -4.411], [-6.291, -8.907, -4.408], [-2.517, -8.017, -4.405], [-2.518, -0.889, -4.405], [-5.035, -0.887, -4.405], [-2.52, -4.449, -4.406], [-5.036, -4.451, -4.4], [-6.296, -5.34, -4.398], [-3.777, -8.908, -4.398], [-3.778, -5.346, -4.396], [-3.777, -1.786, -4.401], [-1.259, -1.784, -4.394], [0.0, 0.0, -3.147], [-1.259, -2.67, -3.147], [-2.518, -7.121, -3.147], [-3.777, -9.792, -3.147], [-2.518, 0.0, -3.147], [-3.777, -2.67, -3.147], [-5.036, -7.121, -3.147], [-6.294, -9.792, -3.147], [-5.036, -3.561, -3.147], [-6.294, -6.231, -3.147], [-2.518, -3.561, -3.147], [-3.777, -6.231, -3.147], [-6.294, -8.902, -1.888], [-5.036, -0.89, -1.888], [-1.259, -5.341, -1.888], [-2.518, -8.011, -1.888], [-3.777, -8.902, -1.888], [-2.518, -0.89, -1.888], [-3.777, -5.341, -1.888], [-5.036, -8.011, -1.888], [-3.777, -1.78, -1.888], [-5.036, -4.451, -1.888], [-1.259, -1.78, -1.888], [-2.518, -4.451, -1.888], [-5.036, -7.121, -0.629], [-6.294, -9.792, -0.629], [-5.036, -3.561, -0.629], [-6.294, -6.231, -0.629], [-2.518, -7.121, -0.629], [-3.777, -9.792, -0.629], [-2.518, -3.561, -0.629], [-3.777, -6.231, -0.629], [-2.518, 0.0, -0.629], [-3.777, -2.67, -0.629], [0.0, 0.0, -0.629], [-1.259, -2.67, -0.629], [-3.777, -5.341, 0.629], [-5.036, -8.011, 0.629], [-3.777, -1.78, 0.629], [-5.036, -4.451, 0.629], [-6.294, -5.341, 0.629], [-2.518, -8.011, 0.629], [-1.259, -1.78, 0.629], [-2.518, -4.451, 0.629], [-3.777, -8.902, 0.629], [-2.518, -0.89, 0.629], [-6.294, -8.902, 0.629], [-5.036, -0.89, 0.629], [-2.518, -3.561, 1.888], [-3.777, -6.231, 1.888], [-2.518, 0.0, 1.888], [-3.777, -2.67, 1.888], [-5.036, -3.561, 1.888], [-6.294, -6.231, 1.888], [0.0, 0.0, 1.888], [-1.259, -2.67, 1.888], [-2.518, -7.121, 1.888], [-3.777, -9.792, 1.888], [-5.036, -7.121, 1.888], [-6.294, -9.792, 1.888], [-1.259, -1.78, 3.147], [-2.518, -4.451, 3.147], [-3.777, -8.902, 3.147], [-2.518, -0.89, 3.147], [-3.777, -1.78, 3.147], [-5.036, -4.451, 3.147], [-6.294, -8.902, 3.147], [-5.036, -0.89, 3.147], [-1.259, -5.341, 3.147], [-2.518, -8.011, 3.147], [-3.777, -5.341, 3.147], [-5.036, -8.011, 3.147], [-5.033, -7.127, 4.397], [-5.036, -3.567, 4.395], [-0.001, -0.012, 4.396], [-5.036, -10.692, 4.4], [-2.523, -7.126, 4.401], [-6.295, -9.799, 4.401], [-3.776, -9.797, 4.405], [-3.776, -6.231, 4.412], [-1.262, -2.678, 4.408], [-2.52, -3.565, 4.412], [-6.297, -6.238, 4.412], [-3.776, -2.678, 4.401], [-5.027, -8.007, 5.636], [-2.513, -0.899, 5.645], [-5.037, -4.447, 5.64], [-5.036, -0.899, 5.645], [-2.51, -8.009, 5.658], [-6.286, -8.895, 5.658], [-3.77, -8.894, 5.663], [-1.26, -1.784, 5.663], [-3.778, -5.328, 5.678], [-3.773, -1.783, 5.659], [-2.515, -4.452, 5.682], [-1.258, -5.333, 5.679], [-5.03, -7.113, 6.858], [-5.034, -3.557, 6.86], [-2.516, -10.676, 6.866], [-5.031, -10.671, 6.873], [-2.514, -7.106, 6.905], [-6.298, -9.805, 6.93], [-3.764, -9.805, 6.934], [-1.258, -2.691, 6.946], [-2.522, -3.553, 6.951], [-3.77, -6.241, 6.958], [-6.291, -6.242, 6.96], [-3.779, -2.685, 6.951], [-5.03, -8.028, 8.035], [-5.035, -4.44, 8.064], [-5.038, -0.87, 8.063], [-2.515, -0.878, 8.078], [-2.51, -7.974, 8.122], [-1.252, -1.718, 8.162], [-3.786, -1.716, 8.171], [-6.297, -8.848, 8.167], [-3.765, -8.84, 8.173], [-2.515, -4.447, 8.215], [-3.798, -5.287, 8.227], [-6.274, -5.287, 8.229], [-5.031, -7.269, 9.084], [-5.035, -3.63, 9.1], [-5.047, -0.128, 9.164], [-2.505, -0.183, 9.188], [-2.515, -7.258, 9.269], [-2.51, -3.854, 9.441], [-1.226, -1.986, 9.544], [-6.275, -9.114, 9.556], [-3.798, -1.981, 9.563], [-3.789, -9.102, 9.57], [-6.155, -5.551, 9.671], [-3.904, -5.546, 9.677], [-5.019, -9.999, 10.77], [-5.019, -1.041, 10.784], [-2.498, -8.465, 10.824], [-2.498, -2.513, 10.855], [-5.032, -4.127, 10.862], [-5.025, -6.914, 10.864], [-2.52, -5.425, 10.937], [-3.301, -10.09, 12.004], [-3.305, -0.924, 12.023], [-3.334, -6.994, 12.072], [-0.79, -2.515, 12.08], [-5.82, -8.498, 12.076], [-3.343, -3.982, 12.112], [-5.832, -5.504, 12.183], [-6.662, -10.079, 13.292], [-1.628, -0.921, 13.299], [-4.143, -8.551, 13.328], [-4.148, -2.452, 13.35], [-6.662, -7.023, 13.371], [-1.624, -3.971, 13.392], [-4.143, -5.503, 13.423], [-4.98, -0.919, 14.646], [-4.978, -10.082, 14.636], [-2.462, -8.56, 14.664], [-4.978, -3.97, 14.706], [-2.462, -2.442, 14.676], [-4.978, -7.034, 14.694], [-2.46, -5.503, 14.723], [-3.286, -0.912, 15.776], [-3.286, -10.083, 15.773], [-5.803, -8.568, 15.79], [-3.285, -3.962, 15.83], [-0.768, -2.43, 15.805], [-3.285, -7.042, 15.822], [-5.802, -5.503, 15.843], [-4.094, -2.402, 17.869], [-1.59, -0.895, 17.864], [-6.626, -10.092, 17.863], [-4.078, -5.509, 17.877], [-1.566, -3.944, 17.875], [-4.103, -8.596, 17.867], [-6.606, -7.07, 17.873], [-3.289, -0.914, 19.938], [-3.289, -10.077, 19.94], [-5.806, -8.557, 19.934], [-3.289, -3.965, 19.92], [-0.771, -2.436, 19.929], [-3.289, -7.031, 19.923], [-5.807, -5.499, 19.916], [-4.979, -0.919, 21.074], [-4.979, -10.077, 21.076], [-2.462, -8.553, 21.069], [-4.98, -3.971, 21.055], [-2.462, -2.444, 21.064], [-4.98, -7.027, 21.059], [-2.462, -5.499, 21.052], [-4.148, -2.445, 22.374], [-1.63, -0.919, 22.383], [-6.666, -10.075, 22.385], [-4.148, -5.497, 22.363], [-1.63, -3.971, 22.365], [-4.148, -8.549, 22.379], [-6.666, -7.023, 22.369], [-3.315, -0.921, 23.694], [-3.315, -10.075, 23.697], [-5.833, -8.548, 23.691], [-3.316, -3.973, 23.676], [-0.798, -2.448, 23.685], [-3.316, -7.021, 23.681], [-5.834, -5.497, 23.674], [-5.008, -0.924, 24.829], [-5.008, -10.072, 24.833], [-2.49, -8.54, 24.826], [-5.008, -3.975, 24.81], [-2.49, -2.453, 24.82], [-5.008, -7.014, 24.815], [-2.49, -5.493, 24.809], [-4.198, -2.493, 26.884], [-1.689, -0.953, 26.878], [-6.733, -10.069, 26.876], [-4.185, -5.485, 26.89], [-1.666, -4.0, 26.889], [-4.205, -8.509, 26.88], [-1.673, -6.981, 26.886], [-5.009, -0.934, 28.92], [-5.01, -10.075, 28.907], [-2.492, -8.536, 28.927], [-5.009, -3.984, 28.973], [-2.492, -2.466, 28.945], [-5.009, -7.01, 28.958], [-2.49, -5.494, 28.975], [-3.318, -0.929, 30.044], [-3.319, -10.078, 30.027], [-5.836, -8.546, 30.055], [-3.317, -3.98, 30.104], [-0.8, -2.456, 30.074], [-3.317, -7.02, 30.084], [-5.836, -5.498, 30.113]]}, "structure_relaxed_in_r2scan": {"lattice_angstrom": [[-5.035, 0.0, 0.0], [-2.518, -10.682, 0.0], [-2.014, -2.231, 45.931]], "species": ["Ti", "Ti", "Ti", "Ti", "Ti", "Ti", "Ti", "C", "C", "C", "C", "C", "C", "C", "Ti", "Ti", "Ti", "Ti", "Ti", "Ti", "Ti", "O", "O", "O", "O", "O", "O", "O", "O", "O", "O", "O", "O", "C", "C", "C", "C", "C", "C", "C", "C", "C", "C", "C", "C", "C", "C", "C", "C", "C", "C", "C", "C", "C", "C", "C", "C", "C", "C", "C", "C", "C", "C", "C", "C", "C", "C", "C", "C", "C", "C", "C", "C", "C", "C", "C", "C", "C", "C", "C", "C", "C", "C", "C", "C", "C", "C", "C", "C", "C", "C", "C", "C", "C", "C", "C", "C", "C", "C", "C", "C", "C", "C", "C", "C", "C", "C", "C", "C", "C", "C", "C", "C", "C", "C", "C", "C", "C", "C", "C", "C", "C", "C", "C", "C", "C", "C", "C", "C", "C", "C", "C", "C", "C", "C", "C", "C", "C", "C", "C", "C", "C", "C", "C", "C", "C", "C", "C", "C", "C", "C", "C", "C", "C", "C", "C", "C", "C", "C", "C", "C", "C", "C", "C", "C", "C", "C", "C", "C", "C", "C", "C", "C", "C", "C", "C", "C", "C", "C", "C", "C", "C", "C", "C", "C", "C", "C", "C", "C", "C", "C", "C", "C", "C", "C", "C", "C", "C", "C", "C", "C", "C", "C", "C", "C", "C", "C", "C", "C", "C", "C", "C", "C", "O", "O", "O", "O", "O", "O", "O", "O", "O", "O", "O", "O", "Ti", "Ti", "Ti", "Ti", "Ti", "Ti", "Ti", "C", "C", "C", "C", "C", "C", "C", "Ti", "Ti", "Ti", "Ti", "Ti", "Ti", "Ti", "C", "C", "C", "C", "C", "C", "C", "Ti", "Ti", "Ti", "Ti", "Ti", "Ti", "Ti", "Si", "Si", "Si", "Si", "Si", "Si", "Si", "Ti", "Ti", "Ti", "Ti", "Ti", "Ti", "Ti", "C", "C", "C", "C", "C", "C", "C", "Ti", "Ti", "Ti", "Ti", "Ti", "Ti", "Ti", "C", "C", "C", "C", "C", "C", "C", "Ti", "Ti", "Ti", "Ti", "Ti", "Ti", "Ti", "Si", "Si", "Si", "Si", "Si", "Si", "Si", "Ti", "Ti", "Ti", "Ti", "Ti", "Ti", "Ti", "C", "C", "C", "C", "C", "C", "C"], "cartesian_positions_angstrom": [[-4.654, -7.844, -14.654], [-7.172, -9.375, -14.63], [-2.136, -6.326, -14.61], [-2.134, -0.214, -14.604], [-4.653, -4.802, -14.59], [-4.653, -1.742, -14.571], [-2.137, -3.273, -14.562], [-2.989, -7.842, -13.401], [-5.451, -9.375, -13.35], [-2.984, -4.846, -13.322], [-0.464, -0.16, -13.324], [-5.456, -6.343, -13.312], [-2.972, -1.75, -13.287], [-5.493, -3.258, -13.269], [-6.279, -7.916, -12.204], [-3.77, -6.376, -12.055], [-3.759, -9.254, -12.1], [-3.783, -0.181, -12.101], [-1.26, -4.868, -12.102], [-1.268, -1.662, -12.07], [-3.797, -3.329, -12.05], [-4.911, -7.813, -10.962], [-2.654, -7.806, -10.953], [-5.002, -4.287, -10.843], [-2.486, -0.688, -10.838], [-2.574, -4.283, -10.838], [-5.086, -0.688, -10.821], [-6.324, -9.504, -10.719], [-6.303, -6.092, -10.552], [-3.769, -2.477, -10.486], [-1.251, -2.566, -10.442], [-3.801, -9.701, -10.337], [-3.789, -6.171, -10.26], [-5.018, -8.047, -9.476], [-2.537, -8.043, -9.474], [-6.303, -8.9, -9.488], [-5.038, -4.518, -9.44], [-2.498, -0.95, -9.44], [-2.519, -4.508, -9.438], [-5.042, -0.957, -9.441], [-6.303, -5.384, -9.397], [-3.767, -1.796, -9.362], [-1.253, -1.814, -9.341], [-3.778, -8.884, -9.321], [-3.78, -5.334, -9.278], [-2.521, -7.104, -8.21], [-5.038, -7.103, -8.213], [-5.03, -10.66, -8.226], [-2.518, -10.662, -8.227], [-6.294, -9.796, -8.222], [-5.038, -3.55, -8.207], [-2.513, -3.551, -8.202], [-6.298, -6.248, -8.168], [-3.773, -2.683, -8.152], [-1.258, -2.685, -8.136], [-3.775, -9.784, -8.128], [-3.778, -6.229, -8.098], [-2.519, -8.016, -6.94], [-6.298, -8.902, -6.946], [-5.041, -8.018, -6.941], [-2.52, -0.888, -6.94], [-5.034, -0.888, -6.94], [-5.04, -4.458, -6.929], [-2.517, -4.458, -6.927], [-6.297, -5.347, -6.92], [-3.777, -1.78, -6.916], [-3.778, -8.903, -6.9], [-1.26, -1.777, -6.913], [-3.779, -5.345, -6.881], [-6.298, -9.795, -5.68], [-5.04, -10.683, -5.671], [-2.519, -7.124, -5.666], [-5.04, -7.124, -5.667], [-5.04, -3.56, -5.667], [-7.555, -10.683, -5.671], [-2.519, -3.56, -5.667], [-6.298, -6.234, -5.663], [-3.779, -2.671, -5.663], [-3.779, -6.233, -5.647], [-3.78, -9.794, -5.658], [-1.261, -2.668, -5.661], [-5.038, -8.017, -4.407], [-6.295, -8.906, -4.413], [-2.518, -8.018, -4.407], [-2.52, -0.894, -4.407], [-5.035, -0.894, -4.407], [-2.519, -4.453, -4.405], [-5.036, -4.454, -4.405], [-6.296, -5.344, -4.405], [-3.778, -8.908, -4.406], [-3.778, -5.346, -4.398], [-3.778, -1.785, -4.407], [-1.26, -1.783, -4.406], [0.0, 0.0, -3.147], [-1.259, -2.67, -3.147], [-2.518, -7.121, -3.147], [-3.777, -9.792, -3.147], [-2.518, 0.0, -3.147], [-3.777, -2.67, -3.147], [-5.036, -7.121, -3.147], [-6.294, -9.792, -3.147], [-5.036, -3.561, -3.147], [-6.294, -6.231, -3.147], [-2.518, -3.561, -3.147], [-3.777, -6.231, -3.147], [-6.294, -8.902, -1.888], [-5.036, -0.89, -1.888], [-1.259, -5.341, -1.888], [-2.518, -8.011, -1.888], [-3.777, -8.902, -1.888], [-2.518, -0.89, -1.888], [-3.777, -5.341, -1.888], [-5.036, -8.011, -1.888], [-3.777, -1.78, -1.888], [-5.036, -4.451, -1.888], [-1.259, -1.78, -1.888], [-2.518, -4.451, -1.888], [-5.036, -7.121, -0.629], [-6.294, -9.792, -0.629], [-5.036, -3.561, -0.629], [-6.294, -6.231, -0.629], [-2.518, -7.121, -0.629], [-3.777, -9.792, -0.629], [-2.518, -3.561, -0.629], [-3.777, -6.231, -0.629], [-2.518, 0.0, -0.629], [-3.777, -2.67, -0.629], [0.0, 0.0, -0.629], [-1.259, -2.67, -0.629], [-3.777, -5.341, 0.629], [-5.036, -8.011, 0.629], [-3.777, -1.78, 0.629], [-5.036, -4.451, 0.629], [-6.294, -5.341, 0.629], [-2.518, -8.011, 0.629], [-1.259, -1.78, 0.629], [-2.518, -4.451, 0.629], [-3.777, -8.902, 0.629], [-2.518, -0.89, 0.629], [-6.294, -8.902, 0.629], [-5.036, -0.89, 0.629], [-2.518, -3.561, 1.888], [-3.777, -6.231, 1.888], [-2.518, 0.0, 1.888], [-3.777, -2.67, 1.888], [-5.036, -3.561, 1.888], [-6.294, -6.231, 1.888], [0.0, 0.0, 1.888], [-1.259, -2.67, 1.888], [-2.518, -7.121, 1.888], [-3.777, -9.792, 1.888], [-5.036, -7.121, 1.888], [-6.294, -9.792, 1.888], [-1.259, -1.78, 3.147], [-2.518, -4.451, 3.147], [-3.777, -8.902, 3.147], [-2.518, -0.89, 3.147], [-3.777, -1.78, 3.147], [-5.036, -4.451, 3.147], [-6.294, -8.902, 3.147], [-5.036, -0.89, 3.147], [-1.259, -5.341, 3.147], [-2.518, -8.011, 3.147], [-3.777, -5.341, 3.147], [-5.036, -8.011, 3.147], [-5.038, -7.12, 4.388], [-5.036, -3.565, 4.398], [-0.001, -0.002, 4.397], [-5.036, -10.685, 4.403], [-2.517, -7.12, 4.405], [-6.295, -9.793, 4.411], [-3.777, -9.793, 4.412], [-3.775, -6.232, 4.41], [-1.26, -2.673, 4.413], [-2.518, -3.561, 4.417], [-6.297, -6.229, 4.411], [-3.777, -2.673, 4.415], [-5.035, -8.009, 5.622], [-2.518, -0.892, 5.656], [-5.034, -4.451, 5.644], [-5.036, -0.893, 5.648], [-2.516, -8.009, 5.66], [-6.295, -8.897, 5.673], [-3.774, -8.895, 5.674], [-1.261, -1.782, 5.681], [-3.772, -5.338, 5.683], [-3.775, -1.783, 5.683], [-2.52, -4.45, 5.687], [-1.261, -5.333, 5.682], [-5.034, -7.126, 6.839], [-5.036, -3.571, 6.871], [-2.517, -10.674, 6.876], [-5.037, -10.673, 6.894], [-2.512, -7.109, 6.908], [-6.299, -9.808, 6.946], [-3.771, -9.808, 6.949], [-1.258, -2.692, 6.967], [-2.515, -3.56, 6.966], [-3.772, -6.254, 6.955], [-6.292, -6.25, 6.951], [-3.779, -2.697, 6.966], [-5.031, -8.019, 8.02], [-5.032, -4.469, 8.065], [-5.039, -0.859, 8.083], [-2.527, -0.877, 8.104], [-2.508, -7.97, 8.139], [-1.25, -1.715, 8.181], [-3.795, -1.726, 8.18], [-6.291, -8.845, 8.179], [-3.773, -8.835, 8.18], [-2.508, -4.456, 8.231], [-3.793, -5.308, 8.217], [-6.273, -5.311, 8.215], [-5.022, -7.181, 9.002], [-5.01, -3.649, 9.079], [-5.042, -0.106, 9.183], [-2.524, -0.194, 9.227], [-2.508, -7.262, 9.293], [-2.487, -3.849, 9.46], [-1.207, -1.984, 9.562], [-6.236, -9.07, 9.579], [-3.807, -1.984, 9.579], [-3.809, -9.066, 9.583], [-6.156, -5.547, 9.693], [-3.899, -5.54, 9.703], [-5.013, -10.025, 10.792], [-5.025, -1.01, 10.811], [-2.515, -8.486, 10.843], [-2.509, -2.491, 10.842], [-5.051, -4.099, 10.841], [-5.04, -6.978, 10.797], [-2.531, -5.438, 10.945], [-3.317, -10.095, 12.01], [-3.321, -0.922, 12.028], [-3.353, -7.01, 12.053], [-0.793, -2.512, 12.066], [-5.826, -8.508, 12.064], [-3.359, -3.979, 12.091], [-5.821, -5.512, 12.142], [-6.673, -10.08, 13.304], [-1.639, -0.93, 13.312], [-4.157, -8.552, 13.331], [-4.158, -2.458, 13.345], [-6.674, -7.028, 13.351], [-1.638, -3.979, 13.371], [-4.156, -5.509, 13.396], [-4.99, -0.92, 14.622], [-4.989, -10.085, 14.614], [-2.47, -8.561, 14.634], [-4.991, -3.974, 14.663], [-2.47, -2.447, 14.641], [-4.992, -7.036, 14.653], [-2.469, -5.506, 14.673], [-3.298, -0.92, 15.774], [-3.298, -10.085, 15.77], [-5.816, -8.566, 15.785], [-3.299, -3.971, 15.809], [-0.78, -2.442, 15.793], [-3.298, -7.041, 15.802], [-5.815, -5.507, 15.82], [-4.108, -2.427, 17.835], [-1.598, -0.917, 17.831], [-6.632, -10.084, 17.83], [-4.099, -5.508, 17.841], [-1.587, -3.963, 17.84], [-4.111, -8.577, 17.833], [-6.624, -7.048, 17.839], [-3.298, -0.923, 19.913], [-3.298, -10.084, 19.914], [-5.816, -8.56, 19.911], [-3.298, -3.975, 19.907], [-0.78, -2.448, 19.91], [-3.298, -7.034, 19.909], [-5.816, -5.505, 19.905], [-4.988, -0.925, 21.044], [-4.987, -10.082, 21.044], [-2.47, -8.557, 21.041], [-4.988, -3.977, 21.036], [-2.47, -2.45, 21.04], [-4.988, -7.03, 21.037], [-2.47, -5.504, 21.034], [-4.153, -2.451, 22.336], [-1.635, -0.925, 22.339], [-6.671, -10.081, 22.34], [-4.153, -5.503, 22.332], [-1.635, -3.977, 22.333], [-4.153, -8.555, 22.338], [-6.671, -7.029, 22.334], [-3.318, -0.925, 23.636], [-3.318, -10.08, 23.637], [-5.836, -8.554, 23.634], [-3.319, -3.977, 23.628], [-0.801, -2.452, 23.632], [-3.319, -7.027, 23.63], [-5.837, -5.502, 23.628], [-5.008, -0.927, 24.765], [-5.008, -10.079, 24.767], [-2.49, -8.55, 24.763], [-5.008, -3.979, 24.759], [-2.491, -2.454, 24.762], [-5.008, -7.024, 24.76], [-2.49, -5.5, 24.758], [-4.198, -2.476, 26.837], [-1.684, -0.939, 26.832], [-6.725, -10.076, 26.831], [-4.192, -5.5, 26.842], [-1.673, -3.986, 26.841], [-4.2, -8.536, 26.833], [-1.677, -7.007, 26.839], [-5.008, -0.932, 28.863], [-5.009, -10.078, 28.852], [-2.49, -8.544, 28.871], [-5.008, -3.983, 28.898], [-2.491, -2.461, 28.879], [-5.008, -7.018, 28.887], [-2.49, -5.5, 28.902], [-3.315, -0.929, 30.009], [-3.32, -10.079, 29.999], [-5.832, -8.548, 30.02], [-3.316, -3.982, 30.05], [-0.801, -2.456, 30.032], [-3.318, -7.024, 30.038], [-5.835, -5.5, 30.058]]}}], "notes_on_the_results": {"notes": ["the search could add or remove atoms at the chemical potentials given, as if from a reservoir, and the interface energy includes what that gained; had the two crystals been their only source, with pure elements left over, the same cells would give −3.06 J/m², or less if those elements reacted in turn"]}, "run_times": ["structure search with the learned potential PET-MAD (323 atoms): 2,325 s on 16 vCPUs (AMD EPYC).", "r²SCAN relaxation in our DFT code (323 atoms): 1,919 s on 16 vCPUs (AMD EPYC).", "r²SCAN single point in our DFT code (323 atoms): 1,277 s on 60 vCPUs (Intel Xeon)."]}